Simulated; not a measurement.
{"reaction": "Ir(hfac)(cod) + NH3 → Ir(NH2)(cod) + Hhfac", "what": "Exchange of hfac in (1,5-cyclooctadiene)(hexafluoroacetylacetonato)iridium with NH3, in the gas", "ligands": {"hfac": "hexafluoroacetylacetonato", "cod": "1,5-cyclooctadiene", "NH2": "amido"}, "about": "Each species is calculated as one uncharged molecule in vacuum, in its lowest form found, whatever its form in a real solid, liquid or vapour. Molecules are chosen to fill series, and some have never been made.", "series": ["Exchange of X in Ir(cod)X with NH3, in the gas"], "method": {"program": "The DFT code, in Gaussian basis sets, with all electrons and scalar relativity (X2C).", "structures": "Shapes, conformers and spins were searched with the learned potential OrbMol-v2. The lowest few of each spin were then relaxed in PBE0-D3(BJ), which also gave the harmonic vibrations. That used x2c-TZVPPall on C and H, and the energies' basis on other atoms.", "energies": "Single points on those structures, each with a search for lower electronic states, in x2c-TZVPPall (quadruple zeta from K on) with added diffuse functions, and with no counterpoise correction. Open shells are unrestricted, and so is a singlet where that lowers it. Each species has the spin that is lowest in ωB97M-V, which is the main method. ωB97M(2) is a double hybrid. Its second-order term can fail badly for a partly filled d shell, above all in the first row.", "thermal_terms": "An ideal gas at 1 bar, of rigid rotors with PBE0-D3(BJ)'s unscaled harmonic vibrations. The entropy of modes under about 100 cm⁻¹ is damped by Grimme's formula. Only one conformer counts, so entropies and free energies of floppy molecules are rough. All the methods share these terms, and the spin–orbit shift.", "charges_and_bond_orders": "Intrinsic charges and spin populations come from the DFT code's own form of intrinsic atomic orbitals, and bond orders are Wiberg–Mayer indices in similar orbitals.", "spin_orbit_coupling": "Its shift is that of self-consistent two-component PBE0, in a triple-zeta basis with spin–orbit core potentials on heavy atoms. A light degenerate radical has its first-order lowering instead, and a free F, Cl or Br atom has its hydride's shift plus that lowering (an atom's from the DFT code's built-in PBE atom)."}, "check_against_measurements": "This reaction counts as unchecked, as the check had too few cases like it. On 30 measured exchange enthalpies (nearly all the mean, per ligand, of replacing all of a centre's halides, methyls or hydrides with HF or water), ωB97M-V is off by a mean of 5 kJ/mol (11%), and passes the marks that were set beforehand.", "check_of_the_search": "Of 139 random reactions that were searched again, with 2.5 times the effort and other random starts, 0 of 263 species and 2 of 32 saddles came out over 4 kJ/mol lower. The largest fall in a barrier was 41 kJ/mol (13%). The reaction enthalpies moved by a mean of 0.1 kJ/mol (0.04%). That leaves out 1 whose repeat hadn't ended.", "doubts": ["Some of these results are doubtful; see the notes after them."], "products_less_reactants": {"enthalpy_at_298_K_kJ_per_mol": {"ωB97M-V": 199.4, "PBE0-D3(BJ)": 188.5, "r²SCAN-D4": 197.1, "ωB97M(2)": 208.0}, "agreement": "The 4 values agree on its sign. They span 20 kJ/mol, or 10% of ωB97M-V's.", "its_parts_kJ_per_mol": {"ωB97M-V electronic energy": 205.5, "spin–orbit shift": -1.8, "PBE0-D3(BJ) zero-point energy": -0.3, "heating to 298 K": -4.0}, "PBE0-D3(BJ)_entropy_at_298_K_J_per_mol_K": 63, "ωB97M-V_Gibbs_energy_at_1_bar_kJ_per_mol": {"298 K": 181, "500 K": 166, "700 K": 152}, "D3(BJ)_dispersion's_part_of_PBE0's_value_kJ_per_mol": 10.5}, "barrier": {"path": "One step, in the reactant's spin, in which one molecule of the co-reactant binds to the centre, and passes a hydrogen to the leaving ligand's donor atom. No other mechanism was searched, and one may be faster. Any complex of the two reactants isn't calculated here. Where a Lewis acid meets a base such as NH3 or H2O, the barrier from their complex can be higher by 100 kJ/mol or more.", "no_result": "In 32 tries the learned potential OrbMol-v2 found no saddle point that joins these reactants and products. That doesn't show that there is none."}, "species": [{"species": "Ir(hfac)(cod)", "name": "(1,5-cyclooctadiene)(hexafluoroacetylacetonato)iridium", "formula": "C13H13F6IrO2", "spin": "singlet", "spins_tried": ["singlet", "triplet"], "starts_relaxed": {"by the learned potential": 54, "by DFT, until clearly higher": 4}, "in_PBE0-D3(BJ)": {"bonds_to_the_centre": [{"ligand": "hfac", "count": 1, "binds": "by 2 of its 2 possible donor atoms", "distances_Å": {"Ir–O": [2.05, 2.051]}, "sum_of_those_bonds'_orders": 0.7, "ligand's_intrinsic_charge_e": -0.55}, {"ligand": "cod", "count": 1, "binds": "by 4 of its 4 possible donor atoms", "distances_Å": {"Ir–C": [2.086, 2.086, 2.098, 2.098]}, "sum_of_those_bonds'_orders": 2.35, "ligand's_intrinsic_charge_e": -0.15}], "angles_degrees": {"O–Ir–O": [90], "O–Ir–cod": [135]}, "centre's_charge_e": {"intrinsic": 0.71, "Bader": 0.75}, "dipole_moment_D": 2.4, "highest_filled_level_eV": -6.27, "orbital_gap_eV": 3.55, "zero_point_energy_kJ_per_mol": 661.4, "entropy_at_298_K_J_per_mol_K": 609, "strongest_harmonic_infrared_bands_[cm⁻¹,km/mol]": [[1199, 464], [1225, 162], [1239, 503], [1284, 415], [1671, 324]], "atoms_Å": "Ir 0.000 0.000 0.000; F -2.210 -3.753 1.763; C -1.427 -4.015 0.717; F -0.294 -4.550 1.172; F -2.040 -4.932 -0.033; C -1.128 -2.723 -0.055; O -0.554 -1.862 0.657; C -1.502 -2.641 -1.391; C -1.282 -1.517 -2.178; C -1.733 -1.544 -3.645; F -2.617 -0.573 -3.871; F -0.688 -1.348 -4.449; F -2.301 -2.701 -3.987; O -0.745 -0.426 -1.862; H -1.987 -3.492 -1.839; C 2.534 1.560 -0.167; C 2.434 1.245 1.327; C 1.315 0.261 1.613; C 0.009 0.652 1.982; C -0.471 2.076 2.085; C -0.075 2.912 0.865; C 0.003 2.062 -0.388; C 1.198 1.475 -0.860; H 2.992 2.543 -0.331; H 3.195 0.832 -0.644; H 3.379 0.826 1.677; H 2.277 2.156 1.907; H 1.636 -0.722 1.947; H -0.561 -0.060 2.576; H -0.108 2.539 3.012; H -1.560 2.049 2.163; H 0.882 3.410 1.029; H -0.806 3.708 0.715; H -0.761 2.265 -1.135; H 1.256 1.286 -1.930"}}, {"species": "NH3", "name": "ammonia", "formula": "H3N", "smiles": "N", "spin": "singlet"}, {"species": "Ir(NH2)(cod)", "name": "amido(1,5-cyclooctadiene)iridium", "formula": "C8H14IrN", "spin": "singlet", "spins_tried": ["singlet", "triplet"], "starts_relaxed": {"by the learned potential": 54, "by DFT, until clearly higher": 3}, "in_PBE0-D3(BJ)": {"bonds_to_the_centre": [{"ligand": "NH2", "count": 1, "distances_Å": {"Ir–N": 1.942}, "bond_order": 0.75, "relaxed_force_constant_N_per_m": 322, "ligand's_intrinsic_charge_e": -0.43}, {"ligand": "cod", "count": 1, "binds": "by 4 of its 4 possible donor atoms", "distances_Å": {"Ir–C": [2.025, 2.054, 2.112, 2.118]}, "sum_of_those_bonds'_orders": 2.54, "ligand's_intrinsic_charge_e": -0.28}], "angles_degrees": {"N–Ir–cod": [147]}, "centre's_charge_e": {"intrinsic": 0.71, "Bader": 0.63}, "dipole_moment_D": 0.82, "highest_filled_level_eV": -5.69, "orbital_gap_eV": 4.22, "zero_point_energy_kJ_per_mol": 546.7, "entropy_at_298_K_J_per_mol_K": 417, "strongest_harmonic_infrared_bands_[cm⁻¹,km/mol]": [[637, 81], [3020, 89], [3063, 76], [3099, 68], [3126, 65]], "atoms_Å": "Ir 0.000 0.000 0.000; N -0.711 -1.669 0.693; H -0.230 -2.559 0.716; H -1.339 -1.631 1.488; C 2.231 -0.423 -1.859; C 1.655 0.913 -2.353; C 0.356 1.273 -1.654; C 0.330 2.035 -0.462; C 1.542 2.634 0.211; C 2.596 1.566 0.489; C 1.939 0.205 0.648; C 1.834 -0.738 -0.440; H 3.324 -0.436 -1.959; H 1.857 -1.233 -2.489; H 1.485 0.855 -3.429; H 2.380 1.718 -2.207; H -0.519 1.322 -2.298; H -0.600 2.573 -0.269; H 1.212 3.066 1.159; H 1.960 3.462 -0.375; H 3.333 1.523 -0.316; H 3.154 1.811 1.394; H 2.043 -0.231 1.640; H 1.917 -1.795 -0.184"}}, {"species": "Hhfac", "name": "hexafluoroacetylacetone (enol)", "formula": "C5H2F6O2", "smiles": "O=C(/C=C(\\O)C(F)(F)F)C(F)(F)F", "spin": "singlet"}], "notes_on_the_results": {"doubts": ["By the learned potential, Ir(NH2)(cod) has a rearranged form, with 1 C–H bond broken, that is about 12 kJ/mol lower. The values are for the intact form."]}, "run_times": ["search over shapes, conformers and spins, with the learned potential OrbMol-v2, 4 runs (4 to 35 atoms): 11 to 466 s each on 4 vCPUs (AMD EPYC, Intel Xeon).", "PBE0-D3(BJ) relaxations and vibrations, in the DFT code, 2 runs (24 to 35 atoms): 476 to 2,834 s each on 16 vCPUs (AMD EPYC).", "single points in four functionals, with PBE0's charges and bond orders, in the DFT code, 2 runs (24 to 35 atoms): 448 to 496 s each on 16 vCPUs (AMD EPYC).", "PBE0-D3(BJ) relaxations and vibrations, in the DFT code (4 atoms): 7 s on 4 vCPUs (AMD EPYC).", "single points in four functionals, with PBE0's charges and bond orders, in the DFT code (4 atoms): 15 s on 4 vCPUs (AMD EPYC).", "PBE0-D3(BJ) relaxations and vibrations, in the DFT code (15 atoms): 81 s on 8 vCPUs (AMD EPYC).", "single points in four functionals, with PBE0's charges and bond orders, in the DFT code (15 atoms): 58 s on 8 vCPUs (AMD EPYC).", "PBE0 single points without and with spin–orbit coupling, in the DFT code (35 atoms): 36 s on 16 vCPUs (AMD EPYC).", "PBE0 single points without and with spin–orbit coupling, in the DFT code (4 atoms): 3 s on 4 vCPUs (AMD EPYC).", "PBE0 single points without and with spin–orbit coupling, in the DFT code, 2 runs (15 to 24 atoms): 8 to 25 s each on 8 vCPUs (AMD EPYC).", "search for the saddle point, with the learned potential OrbMol-v2 (39 atoms): 1,822 s on 4 vCPUs (AMD EPYC)."]}